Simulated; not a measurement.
{"formula": "ZnCr2O4", "space_group": "Fd-3m", "property": "the optical frequencies, with the atoms that move in each", "method": {"name": "lattice dynamics at Γ, starting from the crystal as relaxed in PBE0", "program": "our DFT code", "run_in": "PBE0", "as_run": ["Our DFT code calculated the vibrations at Γ by perturbation theory in PBE0, for the relaxed crystal, in its magnetic order and averaged over that order's domains. The force constants come from a coarser k-mesh than usual, on which soft polar vibrations come out too soft."], "in_general": "The harmonic frequencies at the zone centre of the primitive cell are calculated in the ground state's own method and magnetic order, for a metal or an insulator. They leave out the longitudinal shift, anharmonicity and the rest of the zone, so they can't show that a crystal is stable. Against 15 or more crystals' measurements, r²SCAN's and HSE06's highest frequency was typically 2 or 3% off, more if soft. Our DFT code gives the force constants, or VASP the forces on displaced atoms, from which our own scripts take them. The scripts impose the crystal's symmetry and the acoustic sum rule, and find the modes."}, "notes": ["Our DFT code calculated the vibrations at Γ by perturbation theory in PBE0, for the relaxed crystal, in its magnetic order and averaged over that order's domains. The force constants come from a coarser k-mesh than usual, on which soft polar vibrations come out too soft."], "values": {"lowest_optical_vibration_at_Γ_in_cm⁻¹": 186, "highest_vibration_at_Γ_without_the_longitudinal_shift_in_cm⁻¹": 701}, "structure": {"origin_choice": 2, "cell": {"a": 8.319}, "sites": [["Zn", "8a", 0.125, 0.125, 0.125], ["Cr", "16d", 0.5, 0.5, 0.5], ["O", "32e", 0.2618, 0.2618, 0.2618]], "relaxed_in": "PBE0", "starting_structure": "a measured one from the Crystallography Open Database"}, "notes_on_the_results": {"notes": ["Optical vibrations at Γ in cm⁻¹, each with the element that has the largest share of its kinetic energy: 186 (×3, 96% Zn), 189 (×3, 58% Zn), 214 (×3, 80% Cr), 316 (×2, 99% Cr), 371 (×3, 71% Cr), 438 (×3, 100% O), 460 (×2, 100% O), 465 (×3, 80% O), 469 (95% Cr), 490 (×3, 68% O), 500 (×2, 99% O), 512 (×3, 96% O), 611 (×3, 76% O), 617 (×3, 99% O), 661 (95% O), 701 (100% O). In a polar crystal these are the transverse frequencies.", "Each element's frequency in cm⁻¹, if one of its atoms moved in every primitive cell, all in step, with the other atoms held, as a root mean square over sites and directions: Zn 207, Cr 353 and O 511. The root mean square of all the frequencies at Γ, with the three acoustic ones as zero, is 437 cm⁻¹."]}, "run_times": {"this_calculation": ["Our DFT code, PBE0 DFPT Γ-point phonons with their ground state (28 atoms, 18 k-points, spin-polarised): 27 min on 32 vCPUs (AMD EPYC)."]}}